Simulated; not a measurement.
{"formula": "TiCoPtZn", "space_group": "F-43m", "property": "relaxed structure and formation energy", "method": {"name": "r²SCAN", "program": "dft", "known_error": "On magnetic metals in our tests, it missed measured formation enthalpies by 0.08 eV per atom and volumes by 2% on average. Its competing phases and elements may have used any of our builds. Put on one zero, their energies agreed within 0.13 meV per atom in nine of ten, but about one magnetic run in fifty ended in another state."}, "notes": ["A learned potential took the relaxation's first steps, and DFT finished it. No distortion of lower symmetry was looked for, except any that an order of spins or orbitals brings, so the crystal may be unstable against one.", "In our tests the cohesive energies of 22 transition metals missed by 0.4 eV per atom on average, and a compound carries its elements' errors in proportion.", "The states at the Fermi level are averaged over about 0.1 eV.", "Our list of phases has no other structure of this formula, so none was compared.", "r²SCAN puts the magnetic metals Cr, Fe and Co too low in energy beside many of their compounds, so one that has been made can seem unstable, most of all where that element is among its competing phases. In our tests, the formation energies of CoSb, Co₂P, Zr₂Co, HfCo₂, FeGe, FeSi and Cr₃Si lay about 0.1 to 0.2 eV per atom above measured ones, but those of Pt's alloys with Cr or Fe (CrPt₃, FePt, FePt₃ and Fe₃Pt) lay about as far below.", "r²SCAN can give a metal moments that are too large, or that the real one lacks, and can choose the wrong order."], "caution": "Some of these results are doubtful; see the notes after them.", "structure": {"cell": {"a": 6.035}, "sites": [["Ti", "4a", 0, 0, 0], ["Co", "4c", 0.25, 0.25, 0.25], ["Pt", "4d", 0.75, 0.75, 0.75], ["Zn", "4b", 0.5, 0.5, 0.5]], "relaxed_in": "r²SCAN", "before_relaxation": {"source": "a calculated one from the Alexandria database", "space_group": "I-4m2", "cell": {"a": 3.967, "c": 6.985}, "sites": [["Ti", "2a", 0, 0, 0], ["Co", "2c", 0, 0.5, 0.25], ["Pt", "2d", 0, 0.5, 0.75], ["Zn", "2b", 0, 0, 0.5]]}}, "values": {"formation_energy_eV_per_atom": -0.639, "energy_above_hull_meV_per_atom": 0, "cohesive_energy_eV_per_atom": 4.78, "band_gap_eV": 0.0, "states_at_fermi_level_per_eV_per_atom": 0.32, "unenhanced_sommerfeld_coefficient_mJ_per_K2_per_mol_of_atoms": 0.75, "density_g_per_cm3": 11.1, "volume_Å3_per_atom": 13.74, "magnetic_order": "antiferromagnetic", "kind_of_order_is_decided_in_this_method": true, "net_moment_μB_per_formula_unit": 0.0, "formation_energy_with_spin_orbit_eV_per_atom": -0.633, "band_gap_with_spin_orbit_eV": 0.0, "states_at_fermi_level_with_spin_orbit_per_eV_per_atom": 0.31, "dimensions_of_bonding": 3, "is_polar": false, "nearest_neighbours_Å": {"Co–Zn": 2.61, "Ti–Co": 2.61, "Ti–Pt": 2.61}, "neighbours": {"Ti": "4 Co at 2.61 Å, 4 Pt at 2.61 Å and 6 Zn at 3.02 Å", "Co": "4 Ti at 2.61 Å, 4 Zn at 2.61 Å and 6 Pt at 3.02 Å", "Pt": "4 Ti at 2.61 Å, 4 Zn at 2.61 Å and 6 Co at 3.02 Å", "Zn": "4 Co at 2.61 Å, 4 Pt at 2.61 Å and 6 Ti at 3.02 Å"}, "lowest_mixture_of_other_formulas": [{"formula": "TiCo2Zn", "space_group": "Fm-3m", "share_of_atoms": 0.5, "formation_energy_eV_per_atom": -0.288, "structure_is_from": "the Materials Project"}, {"formula": "TiPt2Zn", "space_group": "I4/mmm", "share_of_atoms": 0.5, "formation_energy_eV_per_atom": -0.906, "structure_is_from": "our own calculations"}], "energy_above_that_mixture_meV_per_atom": -42}, "notes_on_the_results": {"notes": ["The values with spin–orbit coupling rest on a further run, with no atom moved and the spins started along c. All the others leave it out. The coupling's change in the states at the Fermi level is only rough, above all near a band's edge, since its tetrahedra aren't corrected for the bands' curvature.", "The hull is built from a list of measured and predicted phases of these elements, in the same method. Most of those were relaxed by a learned potential and then loosely by DFT, which in a few left the potential's cell as it was. Where a further search of such a phase's structure and magnetic order ended lower and lowers the hull, that result counts.", "The crystal's relaxation moved far from the starting structure.", "The crystal's relaxation began in space group I-4m2 with 4 atoms in the primitive cell, and ended within 0.03 Å of the higher symmetry of space group F-43m.", "The formation energy is relative to ω-Ti (lower in r²SCAN than its usual form), ferromagnetic fcc Co (lower in r²SCAN than its usual form), fcc Pt and hcp Zn."]}, "run_times": {"relaxation_and_ground_state": ["The learned potential PET-OMat, first guess at the structure, which DFT may not use (4 atoms): 8 s on 4 vCPUs (AMD EPYC).", "r²SCAN single point, 12 runs: from 5 s (4 atoms, 9×9×9 k-mesh, light settings) to 42 s (8 atoms, 768 k-points, spin-polarised) on 4 vCPUs (AMD EPYC), summing to 3.6 min.", "r²SCAN single point, 2 runs (spin-polarised, light settings): 16 s (16 atoms, 256 k-points) and 16 s (8 atoms, 500 k-points) on 16 vCPUs (AMD EPYC).", "r²SCAN relaxation, 2 runs (4 atoms, spin-polarised): 18 s (9×9×9 k-mesh, 4 steps) and 36 s (800 k-points, 9 steps) on 4 vCPUs (AMD EPYC).", "r²SCAN relaxation, 2 runs (spin-polarised): 14 s (4 atoms, 16×16×16 k-mesh, 4 steps) and 16 s (8 atoms, 384 k-points, 6 steps) on 16 vCPUs (AMD EPYC).", "r²SCAN single point with band energies (8 atoms, 768 k-points, bands at 193 k-points, spin-polarised): 27 s on 16 vCPUs (AMD EPYC).", "r²SCAN single point with density of states (8 atoms, 245 k-points, 1,960-point k-mesh for the density of states, spin-polarised): 21 s on 16 vCPUs (AMD EPYC).", "r²SCAN+SOC single point with density of states (8 atoms, 245 k-points, 1,960-point k-mesh for the density of states): 35 s on 16 vCPUs (AMD EPYC).", "Together these used 57 vCPU-minutes."]}}